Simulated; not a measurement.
{"formula": "PbSe6Br2", "space_group": "C2/m", "property": "Bader charges", "method": {"name": "r²SCAN+rVV10, with Bader's analysis of the density", "program": "our DFT code", "known_error": "In our tests on over 100 crystals, our DFT code's and VASP's mean charges of an element differed by 0.01 e in the median, and by about 0.3 e at most, in perchlorates, where our DFT code's match a calculation with all the electrons."}, "notes": ["Sites are numbered by element in the order of the structure's list, and are given only where an element's atoms differ by 0.05 e or more.", "A Bader charge is not an oxidation state: in a salt it's usually smaller, and in an alloy it also counts how the atoms share the space.", "Our own script averages the atoms' charges, and gives any maximum of the density on a bond between two like atoms of a non-metal or metalloid to those atoms.", "The values leave out spin–orbit coupling."], "caution": "The crystal's structure or ground state is in some doubt; see the notes after the results.", "values": {"mean_charges_e": {"Pb": 1.11, "Se": 0.02, "Br": -0.61}, "charges_of_unlike_sites_e": {"Se1": -0.02, "Se2": 0.04}, "mean_basin_volumes_Å3": {"Pb": 25.4, "Se": 29.0, "Br": 37.6}}, "structure": {"cell": {"a": 9.717, "b": 13.461, "c": 4.314, "beta": 103.29}, "sites": [["Pb", "2a", 0, 0, 0], ["Se", "4i", 0.3297, 0, 0.193], ["Se", "8j", 0.1247, 0.3589, 0.0958], ["Br", "4h", 0, 0.1545, 0.5]], "relaxed_in": "r²SCAN+rVV10", "starting_structure": "a calculated one, made by putting other elements into a structure from the Materials Project or the Crystallography Open Database and relaxing it with the learned potential PET-OMat"}, "ground_state": {"method": "r²SCAN+rVV10", "program": "our DFT code", "energy_above_hull_meV_per_atom": 64, "magnetic_order": "none"}, "notes_on_the_results": {"notes": ["The remaining notes are on the crystal's structure and ground state.", "The crystal's relaxation began in space group P-1 with 9 atoms in the primitive cell, and ended within 0.03 Å of the higher symmetry of space group C2/m.", "Spin–orbit coupling narrows the gap in r²SCAN+rVV10 little, if at all. In our tests on such compounds of Pb, Bi or Po, that gap was typically 20 to 30% narrower than HSE06's, which may itself be too wide."]}, "run_times": {"this_property": ["Our DFT code, r²SCAN+rVV10 single point with Bader charges (9 atoms, 160 k-points): 19 s on 16 vCPUs (Intel Xeon)."]}}